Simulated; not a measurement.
{"formula": "Ti4VN5", "space_group": "C2/m", "property": "orbital make-up of the electronic states", "method": {"name": "r²SCAN, with Löwdin's projections of the states", "program": "our DFT code", "known_error": "In our tests on 61 crystals, our DFT code and VASP agreed within 0.05 eV on a centre and 1 point on a share nine times in ten, but another choice of orbitals often changes a share by 10 to 60% of itself, and typically moves a centre by 0.1 eV, or by 0.3 for an early metal's d and 0.7 for a metal's p."}, "notes": ["Our DFT code projects the states on free atoms' orbitals, made orthogonal by Löwdin's method, and our own script averages over energy, so counts and shares are approximate.", "A shell's centre is the mean energy of the middle 80% of its filled states, over all its element's atoms, and its marks are the means around their 10% and 90% points. Its count includes its share of the bonds, so a formally empty shell has one too.", "What a shell has below the lowest energy that is counted, as in the 2s bands of N, O and F, is left out, so its count can be short.", "Energies are from the Fermi level, and states are counted down to −12 eV. A shell may have gaps between its marks, so its centre is a mean and needn't be a level. Weight in a distant band can pull a mark far out, and the centre too.", "Densities of states are of both spins, and are converged to about 5%, except beside narrow peaks and in dips. Those at the Fermi level are averaged over about 0.1 eV, so beside a steep edge they take in its tail.", "The rest of the states lies in shells that aren't named, such as most elements' outer s, or in no orbital, as between the atoms. Most metals' empty p shells aren't projected on, so their neighbours' counts and shares take in part of that weight.", "The remaining notes are on the crystal's structure and ground state.", "A non-collinear magnetic order, of which none was calculated, may be lower.", "r²SCAN can give a metal moments that are too large, or that the real one lacks, and can choose the wrong order."], "caution": "The crystal's structure or ground state is in some doubt; see the notes after the results.", "structure": {"cell": {"a": 9.899, "b": 2.985, "c": 7.311, "beta": 119.56}, "sites": [["Ti", "4i", 0.2041, 0, 0.802], ["Ti", "4i", 0.4029, 0, 0.6045], ["V", "2a", 0, 0, 0], ["N", "2c", 0, 0, 0.5], ["N", "4i", 0.2005, 0, 0.3007], ["N", "4i", 0.3987, 0, 0.1009]], "relaxed_in": "r²SCAN", "starting_structure": "a calculated one from the Alexandria database"}, "values": {"filled_shells": {"Ti 3d": {"electrons_per_atom": 2.4, "centre_eV": -4.24, "lower_mark_eV": -7.0, "upper_mark_eV": -0.4}, "V 3d": {"electrons_per_atom": 3.5, "centre_eV": -2.92, "lower_mark_eV": -6.3, "upper_mark_eV": -0.4}, "N 2p": {"electrons_per_atom": 4.2, "centre_eV": -5.54, "lower_mark_eV": -7.2, "upper_mark_eV": -3.6}}, "states_at_the_fermi_level_per_eV_per_atom": 0.35, "mean_states_per_eV_per_atom_in_ranges_from_the_fermi_level": {"−1.5 to 0 eV": 0.32, "−0.3 to 0 eV": 0.42, "0 to 0.3 eV": 0.38, "0 to 1.5 eV": 0.67}, "shares_at_the_fermi_level_percent": {"Ti 3d": 66, "V 3d": 19, "N 2p": 13, "the rest": 2}, "states_at_the_fermi_level_per_eV_per_atom_of_its_element": {"Ti 3d": 0.58, "V 3d": 0.66, "N 2p": 0.092}}, "ground_state": {"method": "r²SCAN", "program": "our DFT code", "energy_above_hull_meV_per_atom": 12, "magnetic_order": "antiferromagnetic"}, "notes_on_the_results": {"notes": ["Within 1.5 eV of the Fermi level the density of states, per eV and atom and averaged over about 0.1 eV, is highest (1.12) at the upper end of that range. Within 1.5 eV of the Fermi level it is lowest (0.19) at the lower end of that range.", "The remaining notes are on the crystal's structure and ground state.", "In its magnetic order, a distortion shifts atoms by up to 0.02 Å, which is averaged out in the structure that is given."]}, "run_times": {"this_property": ["Our DFT code, r²SCAN single point with density of states (40 atoms, 144 k-points, 924-point k-mesh for the density of states, spin-polarised): 10 min on 16 vCPUs (AMD EPYC)."]}}